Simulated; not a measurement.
{"formula": "FeTh2Se5", "space_group": "C2/c", "property": "altermagnetism and spin splitting", "method": {"name": "r²SCAN", "program": "dft", "known_error": "Its classing of a given order agreed with a second analysis for all 137 antiferromagnets in our tests, and r²SCAN overstated the largest splitting by 40% in the one metal that we set against photoemission (Yang et al., arXiv:2405.12575)."}, "notes": ["In the calculated order, spins are opposed in all of the Fe–Fe pairs at 5.05 Å and in none at 6.74 Å. The real crystal's pattern can be another.", "A mean splitting is over a k-mesh with points where symmetry allows no splitting, which in our tests made it typically 5% too low, and can hide most of a small one.", "The remaining notes are on the crystal's structure and ground state.", "r²SCAN can choose the wrong magnetic order, or give one to a crystal that really has none."], "caution": "The crystal's structure or ground state is in some doubt; see the notes after the results.", "structure": {"cell": {"a": 15.696, "b": 6.742, "c": 7.523, "beta": 97.34}, "sites": [["Fe", "4c", 0.25, 0.25, 0], ["Th", "8f", 0.1067, 0.219, 0.5821], ["Se", "4e", 0, 0.0785, 0.25], ["Se", "8f", 0.0908, 0.3773, 0.9327], ["Se", "8f", 0.2206, 0.0771, 0.312]], "relaxed_in": "r²SCAN", "starting_structure": "a calculated one from the Materials Project"}, "values": {"is_altermagnet": true, "largest_spin_moment_within_a_sphere_μB": 3.4, "wave_type": "d", "mean_splitting_in_the_top_1_eV_of_filled_states_eV": 0.057, "mean_splitting_in_the_bottom_1_eV_of_empty_states_eV": 0.04, "largest_splitting_in_those_filled_states_eV": 0.363, "is_clearly_below_other_sorts_of_order": true, "best_other_order_less_best_altermagnet_meV_per_magnetic_atom": 5.2}, "ground_state": {"method": "r²SCAN", "program": "dft", "energy_above_hull_meV_per_atom": 28, "magnetic_order": "antiferromagnetic"}, "notes_on_the_results": {"notes": ["It is an altermagnet, of d-wave type. No translation or inversion takes one spin's atoms to the other's, but a twofold rotation does. So the two spins' bands are split, with a sign that changes across two surfaces through Γ. Of the orders that were searched, the best that isn't an altermagnet lies 5.2 meV per Fe higher. That compares the best order of each sort on the structure and k-points of the search's rougher runs, and so leaves out what each gains by relaxing. The two oppose about the same shares of the near pairs of spins, so a list of orders by those shares may show them as one. An order that alternates from cell to cell is no altermagnet. For each of the 5 distinct ways to double the cell, the one that is most like this order was also run, with no atom moved from this order's own relaxed structure. The lowest of those, which alternates across the (100) planes, lies 5.2 meV per Fe higher. The energy that is given for the best other order counts the lowest of the doubled cells too.", "The splittings leave out spin–orbit coupling, and are between each band and the same band of the other spin at its k-point. The largest splitting found in the top 1 eV of the filled states is 0.36 eV, between −0.79 and −0.43 eV from the valence top, at the zone-boundary point k = (0.5, 0.5, 0). Bands are paired in order of energy, which understates a splitting where they cross. Here k is in the reciprocal axes of the conventional cell.", "The remaining notes are on the crystal's structure and ground state.", "Without a U, the gap in r²SCAN of a compound with moments on an open d shell can be several times too narrow."]}, "run_times": {"this_property": ["r²SCAN single point, 6 runs (spin-polarised): from 30 s (16 atoms, 48 k-points) to 76 s (32 atoms, 24 k-points) on 16 vCPUs (AMD EPYC), summing to 5.4 min."]}}